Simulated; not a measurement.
{"formula": "CuAl2Se3I", "space_group": "Cm", "property": "effective masses", "method": {"name": "r²SCAN+rVV10 without spin–orbit coupling or phonons, as the bare bands' conductivity masses, averaged over each edge's carriers at 300 K", "program": "The DFT code and BoltzTraP2 26.3.1", "known_error": "In our tests against HSE06 with spin–orbit coupling, r²SCAN's mean masses were 8% off for the electrons of 12 semiconductors and 13% off for the holes of nine, which were mostly too light."}, "notes": ["A carrier's mass is the harmonic mean over directions.", "The distance to the next band is the least at one k-point, among the states within 0.1 eV of the edge.", "Coordinates of k are in the reciprocal axes of the conventional cell.", "The remaining notes are on the crystal's structure and ground state.", "r²SCAN binds monovalent Cu in halides too weakly against divalent Cu and the metal, by 0.3 to 0.5 eV for each Cu atom in our tests against measurement. So it makes the real CuCl, CuBr and CuI unstable, and halides with less Cu too stable.", "r²SCAN+rVV10 puts Cu's and Ag's filled d levels too high, so such a compound's gap is typically 0.6 to 1.1 eV too narrow, and can close."], "structure": {"cell": {"a": 13.094, "b": 3.881, "c": 6.955, "beta": 99.37}, "sites": [["Cu", "2a", 0, 0, 0], ["Al", "2a", 0.2611, 0, 0.7373], ["Al", "2a", 0.5081, 0, 0.4961], ["Se", "2a", 0.4456, 0, 0.8045], ["Se", "2a", 0.6977, 0, 0.5432], ["Se", "2a", 0.9467, 0, 0.3136], ["I", "2a", 0.2029, 0, 0.0661]], "relaxed_in": "r²SCAN+rVV10", "starting_structure": "a calculated one, made by putting other elements into a structure from the Materials Project or the Crystallography Open Database and relaxing it with the learned potential PET-OMat"}, "values": {"electron_mass_mₑ": 0.25, "electron_masses_by_direction_mₑ": {"along b": 0.18, "at 4° from the normal to the ab plane": 0.27, "at 4° from a": 0.35}, "electron_density_of_states_mass_mₑ": 0.24, "effective_density_of_conduction_states_at_300_K_per_cm3": 3e+18, "conduction_bottom_at": "Γ", "distance_to_the_next_conduction_band_eV": 0.24, "hole_mass_mₑ": 1.2, "hole_masses_by_direction_mₑ": {"along b": 0.49, "at 11° from c": 2.3, "at 11° from the normal to the bc plane": 9.7}, "hole_density_of_states_mass_mₑ": 2.1, "effective_density_of_valence_states_at_300_K_per_cm3": 7.9e+19, "valence_top_at": "zone-boundary point k = (1, 0, 0)", "distance_to_the_next_valence_band_eV": 0.36}, "ground_state": {"method": "r²SCAN+rVV10", "program": "dft", "energy_above_hull_meV_per_atom": 28, "magnetic_order": "none"}, "run_times": {"this_property": ["r²SCAN+rVV10 single point with band energies (7 atoms, 60 k-points, bands at 91 k-points): 33 s on 4 vCPUs (Intel Xeon).", "r²SCAN+rVV10 single point with band energies, 4 runs (7 atoms, 60 k-points): from 10 s (bands at 255 k-points) to 19 s (bands at 320 k-points) on 16 vCPUs (Intel Xeon), summing to 60 s.", "BoltzTraP2, band interpolation and Boltzmann transport (7 atoms, 4 bands, 530 irreducible k-points): 8 s on 4 vCPUs (AMD EPYC).", "Together these used 19 vCPU-minutes."]}}